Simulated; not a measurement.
{"formula": "CaGe", "space_group": "Cmcm", "property": "surface energy and work function", "of": {"face": "(1 1 0)", "termination": "Ca, with Ge at 1.21 Å beneath it as cut"}, "method": {"name": "r²SCAN on a slab", "program": "dft", "known_error": "In our r²SCAN tests, work functions were 0.2 eV too low on average and up to 0.7 (37 faces of 16 crystals), and five elements' mean surface energies within 21% of measurement; compounds' are untested."}, "notes": ["The surface stress is rough: in our test on one face of a metal, it went from 0.8 to 1.9 N/m with the mesh and the thickness.", "The cut breaks 25.6 Ca–Ge (3.10 to 3.23 Å) and 8.5 Ca–Ca (3.55 Å) bonds per nm², for the two new faces together.", "The slab is bare and stoichiometric. A learned potential (PET-OMat) chose its cut and starting positions, from which r²SCAN relaxed it. A reconstruction may have been missed, and no other thickness was tried."], "values": {"surface_energy_J_per_m2": 1.05, "work_function_eV": 2.08, "tensile_surface_stress_averaged_over_directions_N_per_m": 0.6, "outer_atoms_move_out_from_slab_middle_A": {"Ca": -0.18}}, "structure": {"cell": {"a": 4.559, "b": 10.782, "c": 4.006}, "sites": [["Ca", "4c", 0, 0.1362, 0.25], ["Ge", "4c", 0, 0.4243, 0.25]], "relaxed_in": "r²SCAN", "starting_structure": "a calculated one from the Materials Project", "slab": {"atoms": 16, "thickness_A": 16.8, "surface_cell": {"a": 4.01, "b": 5.85, "gamma": 90.0}}}, "ground_state": {"method": "r²SCAN", "program": "dft", "energy_above_hull_meV_per_atom": 0, "magnetic_order": "none"}, "run_times": {"this_property": ["The learned potential PET-OMat, first guess at the structure, which DFT may not use (4 atoms): 8 s on 4 vCPUs (AMD EPYC).", "The learned potential PET-OMat, screening and relaxations of candidate slabs, 3 runs (at most 112 atoms): from 20 s (1 face) to 80 s (12 faces) on 16 vCPUs, summing to 2.3 min.", "r²SCAN relaxation in a fixed cell, 4 runs (cell with vacuum): from 10 s (12 atoms, 72 k-points, 4 steps) to 2.4 min (32 atoms, 35 k-points, 5 steps) on 16 vCPUs (AMD EPYC), summing to 3.3 min.", "r²SCAN single point, 5 runs: from 14 s (12 atoms, 168 k-points, cell with vacuum) to 2.1 min (32 atoms, 70 k-points, cell with vacuum) on 16 vCPUs (AMD EPYC), summing to 3.5 min.", "r²SCAN single point, 3 runs (4 atoms): from 15 s (2,448 k-points) to 32 s (2,184 k-points) on 4 vCPUs (AMD EPYC), summing to 71 s.", "Together these used 2.5 vCPU-hours.", "These runs were for 4 cuts of its faces together."]}}